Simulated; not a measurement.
{"property": "energy of a planar fault", "host": "Sc", "host_structure": "hcp", "fault": "extrinsic stacking fault on (0 0 0 1)", "series": ["The extrinsic stacking fault on (0 0 0 1) in hcp crystals", "Planar faults in hcp Sc"], "definition": "The energy is the excess over the perfect crystal, for each unit of the fault's area.", "method": "r²SCAN, with plane waves and PAW, in a periodic cell of 11 atoms with no vacuum, and one fault in its 29 Å. The stacking defines the structure, so none was searched for. The atoms and the cell relaxed along the normal, keeping the threefold symmetry. The plane waves faded out smoothly about a cutoff of 330 eV, with Gaussian smearing of 0.2 eV, and energies are taken to zero width. It was relaxed on 18×18×2 k-points, and its energy is on 33×33×4. r²SCAN gives the perfect crystal a moment of up to 0.64 μB an atom, though it isn't a magnet, so every run was without spin. PBEsol, RPBE and LDA repeated it as single points on r²SCAN's structures, at 300, 300 and 300 eV. The structures were scaled by 0.983 for PBEsol, 1.009 for RPBE and 0.967 for LDA, which brings the pure host to that functional's own volume. There is no spin–orbit coupling, and no vibration or temperature. Neighbours are listed out to 3.95 Å, or to 1.22 times the nearest one's distance if that is more.", "known_errors": "Against measured intrinsic faults in eight fcc metals, three of them from compilations, the median error was 7% (11 mJ/m²) in r²SCAN, 9% in PBEsol and 21% in RPBE. Other stackings weren't checked, nor any hcp metal but Co. Cells half as long again moved 14 faults' energies by 1.2 mJ/m² (0.5%) on average, and at most by 9 (2.5%). A metal's expansion is an estimate, corrected by the finer mesh's stress and a guessed stiffness, and can differ by 0.05 Å from its relaxed structure's.", "fault_energy_mJ_per_m2": {"r2SCAN": 299, "PBEsol": 262, "RPBE": 255, "LDA": 235}, "agreement": "The methods agree on the sign. They span 64, or 24% of their mean size.", "at_the_fault_r2SCAN": {"energy_for_each_cell_of_the_plane_meV": 178.9, "area_of_that_cell_ang2": 9.6, "on_the_coarser_mesh_mJ_per_m2": 299, "expansion_along_the_normal_ang": 0.17, "before_relaxing_mJ_per_m2": 315, "layers_by_cubic_or_hexagonal_stacking": "hhhhccchhhh", "nearest_inequivalent_atoms": [{"element": "Sc", "height_ang": -5.3, "stacking": "hexagonal", "neighbours_ang": "3 Sc at 3.222, 3 Sc at 3.256, 6 Sc at 3.329"}, {"element": "Sc", "height_ang": -2.67, "stacking": "cubic", "neighbours_ang": "3 Sc at 3.256, 3 Sc at 3.293, 6 Sc at 3.329"}, {"element": "Sc", "height_ang": 0.0, "stacking": "cubic", "neighbours_ang": "6 Sc at 3.293, 6 Sc at 3.329"}]}, "perfect_crystal_r2SCAN": {"space_group": "P6_3/mmc (194)", "unstrained_cell_to_which_the_indices_refer": {"a_ang": 3.329, "b_ang": 3.329, "c_ang": 5.202, "alpha": 90.0, "beta": 90.0, "gamma": 120.0}, "bulk_modulus_at_fixed_shape_and_sites_GPa": 55, "atoms": [{"element": "Sc", "neighbours_ang": "6 Sc at 3.234, 6 Sc at 3.329"}]}, "structure_r2SCAN": {"space_group": "P-3m1 (164)", "cell_ang": [[3.329, 0.0, 0.0], [1.664, 2.883, 0.0], [0.0, 0.0, 28.785]], "atoms_ang": ["Sc 0.000 0.000 -0.086", "Sc 3.329 1.922 2.515", "Sc 0.000 0.000 5.118", "Sc 3.329 1.922 7.704", "Sc 0.000 0.000 10.332", "Sc 1.664 0.961 13.006", "Sc 3.329 1.922 15.679", "Sc 0.000 0.000 18.307", "Sc 3.329 1.922 20.894", "Sc 0.000 0.000 23.496", "Sc 3.329 1.922 26.098"]}, "run_times": ["r²SCAN relaxation of the perfect crystal, in the DFT code (2 atoms): 36 s on 8 vCPUs (AMD EPYC).", "r²SCAN relaxation of a fault, with single points of it and of the perfect crystal, in the DFT code (11 atoms): 132 s on 16 vCPUs (Intel Xeon).", "PBEsol search for the perfect crystal's volume, in the DFT code (2 atoms): 21 s on 8 vCPUs (Intel Xeon).", "PBEsol single points on r²SCAN's structures, in the DFT code (11 atoms): 58 s on 16 vCPUs (Intel Xeon).", "RPBE search for the perfect crystal's volume, in the DFT code (2 atoms): 21 s on 8 vCPUs (Intel Xeon).", "RPBE single points on r²SCAN's structures, in the DFT code (11 atoms): 39 s on 16 vCPUs (Intel Xeon).", "LDA search for the perfect crystal's volume, in the DFT code (2 atoms): 22 s on 8 vCPUs (Intel Xeon).", "LDA single points on r²SCAN's structures, in the DFT code (11 atoms): 14 s on 16 vCPUs (AMD EPYC)."]}